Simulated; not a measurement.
{"formula": "Sc5Mg4", "space_group": "P6_3/mcm", "property": "relaxed structure and formation energy", "method": {"name": "r²SCAN", "program": "dft", "known_error": "On alloys and other crystals with few anions or none in our tests, it missed measured formation enthalpies by 0.05 eV per atom and volumes by 1.5% on average. Its competing phases and elements may have used any of our builds. Put on one zero, their energies agreed within 0.13 meV per atom in nine of ten, but about one magnetic run in fifty ended in another state."}, "notes": ["A learned potential took the relaxation's first steps, and DFT finished it. No distortion of lower symmetry was looked for, except any that an order of spins or orbitals brings, so the crystal may be unstable against one.", "The hull is built from a list of measured and predicted phases of these elements, in the same method. Most of those were relaxed by a learned potential and then loosely by DFT, which in a few left the potential's cell as it was.", "In our tests the cohesive energies of 22 transition metals missed by 0.4 eV per atom on average, and a compound carries its elements' errors in proportion.", "The states at the Fermi level are averaged over about 0.1 eV.", "A label such as Sc1 counts that element's sites, in the structure's order.", "The formation energy is relative to hcp Sc (ferromagnetic in r²SCAN, unlike the real metal; the moments lower that metal by about 40 meV per Sc atom) and hcp Mg."], "values": {"formation_energy_eV_per_atom": 0.036, "energy_above_hull_meV_per_atom": 73, "cohesive_energy_eV_per_atom": 2.96, "band_gap_eV": 0.0, "states_at_fermi_level_per_eV_per_atom": 1.0, "unenhanced_sommerfeld_coefficient_mJ_per_K2_per_mol_of_atoms": 2.36, "density_g_per_cm3": 2.49, "volume_Å3_per_atom": 23.85, "magnetic_order": "none", "dimensions_of_bonding": 3, "is_polar": false, "nearest_neighbours_Å": {"Sc–Mg": 2.92, "Mg–Mg": 3.14, "Sc–Sc": 3.14}, "neighbours": {"Sc1": "8 Sc (2 at 3.14 and 6 at 3.31 Å) and 6 Mg at 3.37 Å", "Sc2": "7 Mg at 2.92 to 3.44 Å and 4 Sc at 3.31 Å", "Mg1": "8 Mg (2 at 3.14 and 6 at 3.31 Å) and 6 Sc at 3.44 Å", "Mg2": "9 Sc at 2.92 to 3.37 Å and 2 Mg at 3.31 Å"}, "lowest_mixture_of_other_formulas": [{"formula": "Sc4Mg3", "space_group": "I4/mmm", "share_of_atoms": 0.778, "formation_energy_eV_per_atom": -0.036, "structure_is_from": "Alexandria"}, {"formula": "ScMg", "space_group": "Pm-3m", "share_of_atoms": 0.222, "formation_energy_eV_per_atom": -0.039, "structure_is_from": "the Materials Project"}], "energy_above_that_mixture_meV_per_atom": 73}, "structure": {"cell": {"a": 8.887, "c": 6.275}, "sites": [["Sc", "4d", "1/3", "2/3", 0], ["Sc", "6g", 0.3439, 0, 0.25], ["Mg", "2b", 0, 0, 0], ["Mg", "6g", 0.6721, 0, 0.25]], "relaxed_in": "r²SCAN", "before_relaxation": {"source": "a calculated one from the Alexandria database", "space_group": "P6_3/mcm", "cell": {"a": 8.878, "c": 6.261}, "sites": [["Sc", "4d", "1/3", "2/3", 0], ["Sc", "6g", 0.3436, 0, 0.25], ["Mg", "2b", 0, 0, 0], ["Mg", "6g", 0.672, 0, 0.25]]}}, "notes_on_the_results": {"notes": ["Another structure of this formula, one from Alexandria in space group I4/mmm, lies 26 meV per atom below the crystal. That structure has a formation energy of 0.010 eV per atom and 23.9 Å³ per atom, and is listed with 9 atoms in its primitive cell. On its own mesh of k-points, that structure's gap is zero in r²SCAN.", "No lower state came from starting with parallel or opposed spins."]}, "run_times": {"relaxation_and_ground_state": ["The learned potential PET-MAD, first guess at the structure, which DFT may not use (18 atoms): 11 s on 4 vCPUs (AMD EPYC).", "r²SCAN single point, 8 runs (18 atoms): from 17 s (96 k-points, light settings) to 55 s (96 k-points, spin-polarised, light settings) on 4 vCPUs (Intel Xeon), summing to 5.8 min.", "r²SCAN single point, 8 runs: from 11 s (18 atoms, 96 k-points, spin-polarised, light settings) to 69 s (36 atoms, 48 k-points, spin-polarised, light settings) on 16 vCPUs, summing to 4.0 min.", "r²SCAN relaxation (18 atoms, 150 k-points, 5 steps): 27 s on 16 vCPUs (Intel Xeon).", "r²SCAN single point with band energies (18 atoms, 175 k-points, bands at 78 k-points): 19 s on 16 vCPUs (Intel Xeon).", "Together these used 99 vCPU-minutes."]}}